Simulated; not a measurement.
{"formula": "Ba5GaRu2O11", "space_group": "Pnma", "property": "relaxed structure and formation energy", "method": {"name": "r²SCAN", "program": "dft", "known_error": "On oxides and halides in our tests, it missed measured formation enthalpies by 0.07 eV per atom and volumes by 1% on average. Its competing phases and elements may have used any of our builds. Put on one zero, their energies agreed within 0.13 meV per atom in nine of ten, but about one magnetic run in fifty ended in another state."}, "notes": ["A learned potential took the relaxation's first steps, and DFT finished it. No distortion of lower symmetry was looked for, except any that an order of spins or orbitals brings, so the crystal may be unstable against one.", "The hull is built from a list of measured and predicted phases of these elements, in the same method. Most of those were relaxed by a learned potential and then loosely by DFT, which in a few left the potential's cell as it was.", "In our tests the cohesive energies of 22 transition metals missed by 0.4 eV per atom on average, and a compound carries its elements' errors in proportion.", "A label such as Ba1 counts that element's sites, in the structure's order.", "The formation energy is relative to bcc Ba, α-Ga, hcp Ru and O₂ molecules.", "Our list of phases has no other structure of this formula, so none was compared.", "The relaxed crystal is itself among the listed phases, one from the Materials Project.", "Its gap is called direct or indirect in the zone of the magnetic cell, which is twice as large as the crystal's primitive cell and folds its bands.", "The calculation leaves out spin–orbit coupling, which is strong on Ru, and can change or remove the moments, and with them the order and any gap.", "r²SCAN can choose the wrong magnetic order, or give one to a crystal that really has none."], "caution": "Some of these results are doubtful; see the notes after them.", "values": {"formation_energy_eV_per_atom": -2.372, "energy_above_hull_meV_per_atom": 0, "cohesive_energy_eV_per_atom": 5.36, "band_gap_eV": 0.65, "gap_is_direct": true, "least_direct_gap_eV": 0.65, "density_g_per_cm3": 6.13, "volume_Å3_per_atom": 16.16, "magnetic_order": "antiferromagnetic", "kind_of_order_is_decided_in_this_method": true, "net_moment_μB_per_formula_unit": 0.0, "dimensions_of_bonding": 3, "is_polar": false, "nearest_neighbours_Å": {"Ga–O": 1.81, "Ru–O": 1.87, "Ba–O": 2.47}, "neighbours": {"Ba1": "11 O at 2.77 to 3.07 Å", "Ba2": "10 O at 2.77 to 3.15 Å [1 more O at 3.73 Å]", "Ba3": "9 O at 2.47 to 3.20 Å", "Ba4": "8 O (6 at 2.53 to 2.83 and 2 at 3.18 Å) [1 more O at 3.78 Å]", "Ba5": "9 O at 2.70 to 2.93 Å", "Ga": "4 O (1 at 1.81, 1 at 1.82 and 2 at 1.84 Å) [GaO₄ tetrahedron]", "Ru1": "6 O at 1.88 to 2.08 Å [RuO₆ octahedron, uneven bonds, angles 81 to 96°]", "Ru2": "6 O (1 at 1.87, 2 at 2.03 and 3 at 2.04 Å) [RuO₆ octahedron, angles 83 to 95°]", "O1": "1 Ru at 1.92 Å and 4 Ba (1 at 2.76, 1 at 2.89 and 2 at 2.93 Å)", "O2": "1 Ga at 1.82 Å and 4 Ba (1 at 2.47, 1 at 2.72 and 2 at 3.18 Å)", "O3": "1 Ga at 1.81 Å and 4 Ba (1 at 2.53, 1 at 2.82 and 2 at 2.92 Å)", "O4 and O7": "1 Ru at 1.87 to 1.88 Å and 5 Ba at 2.65 to 3.20 Å", "O5 and O6": "2 Ru at 2.03 to 2.08 Å (81 to 82° apart) and 4 Ba at 2.77 to 2.95 Å", "O8": "1 Ga at 1.84 Å, 1 Ru at 2.04 Å (Ga–O–Ru 166°) and 4 Ba at 2.74 to 3.15 Å"}, "shortest_distances_of_other_pairs_Å": {"Ru–Ru": 2.68, "Ba–Ga": 3.32, "Ba–Ru": 3.4, "Ba–Ba": 3.83, "Ga–Ru": 3.85}, "lowest_mixture_of_other_formulas": [{"formula": "Ba20Ga5Ru7O44", "space_group": "Pm", "share_of_atoms": 0.8, "formation_energy_eV_per_atom": -2.4, "structure_is_from": "the Materials Project"}, {"formula": "Ba2RuO4", "space_group": "I4/mmm", "share_of_atoms": 0.111, "formation_energy_eV_per_atom": -2.298, "structure_is_from": "the Materials Project"}, {"formula": "Ba4Ru3O10", "space_group": "Cmce", "share_of_atoms": 0.089, "formation_energy_eV_per_atom": -2.164, "structure_is_from": "the Materials Project"}], "energy_above_that_mixture_meV_per_atom": -5}, "structure": {"cell": {"a": 19.006, "b": 5.837, "c": 11.072}, "sites": [["Ba", "4c", 0.0266, 0.25, 0.1079], ["Ba", "4c", 0.067, 0.25, 0.4696], ["Ba", "4c", 0.2504, 0.25, 0.8676], ["Ba", "4c", 0.3297, 0.25, 0.5462], ["Ba", "4c", 0.3628, 0.25, 0.19], ["Ga", "4c", 0.1904, 0.25, 0.2361], ["Ru", "4c", 0.0675, 0.25, 0.7917], ["Ru", "4c", 0.4366, 0.25, 0.7971], ["O", "4c", 0.149, 0.25, 0.6896], ["O", "4c", 0.2323, 0.25, 0.0884], ["O", "4c", 0.2524, 0.25, 0.3602], ["O", "4c", 0.4088, 0.25, 0.9591], ["O", "4c", 0.4715, 0.25, 0.6233], ["O", "8d", 0.0158, 0.0201, 0.6795], ["O", "8d", 0.0993, 0.0142, 0.8941], ["O", "8d", 0.1352, 0.5078, 0.2491]], "relaxed_in": "r²SCAN", "before_relaxation": {"source": "a calculated one from the Materials Project", "space_group": "Pnma", "cell": {"a": 19.027, "b": 5.918, "c": 11.233}, "sites": [["Ba", "4c", 0.0265, 0.25, 0.1067], ["Ba", "4c", 0.0676, 0.25, 0.4712], ["Ba", "4c", 0.25, 0.25, 0.8687], ["Ba", "4c", 0.3307, 0.25, 0.5475], ["Ba", "4c", 0.362, 0.25, 0.1914], ["Ga", "4c", 0.1884, 0.25, 0.2383], ["Ru", "4c", 0.0642, 0.25, 0.7907], ["Ru", "4c", 0.4409, 0.25, 0.7955], ["O", "4c", 0.1489, 0.25, 0.6918], ["O", "4c", 0.2294, 0.25, 0.0899], ["O", "4c", 0.2515, 0.25, 0.3614], ["O", "4c", 0.4103, 0.25, 0.9571], ["O", "4c", 0.4698, 0.25, 0.6172], ["O", "8d", 0.0172, 0.0144, 0.6756], ["O", "8d", 0.0987, 0.016, 0.894], ["O", "8d", 0.1326, 0.509, 0.2524]]}}, "notes_on_the_results": {"notes": ["Through its 8 to 11 O, each Ba shares faces with 4 to 7 Ba and 1 to 5 Ru, edges with 1 to 5 Ba and 1 to 2 Ga, and corners with 6 to 10 Ba, 0 to 1 Ga and 0 to 3 Ru. Through its 4 O, Ga shares edges with 7 Ba, and corners with 2 Ba and 2 Ru. Through its 6 O, Ru1 shares faces with 7 Ba and 1 Ru, and corners with 5 Ba. Through its 6 O, Ru2 shares faces with 7 Ba and 1 Ru, and corners with 4 Ba and 2 Ga.", "Without a U, the gap in r²SCAN of a compound with moments on an open d shell can be several times too narrow."]}, "run_times": {"relaxation_and_ground_state": ["The learned potential PET-MAD, first guess at the structure, which DFT may not use (76 atoms): 12 s on 4 vCPUs (AMD EPYC).", "r²SCAN single point, 27 runs: from 16 s (76 atoms, 12 k-points, light settings) to 5.6 min (152 atoms, 18 k-points, spin-polarised) on 16 vCPUs, summing to 32 min.", "r²SCAN relaxation, 4 runs (76 atoms, 16 k-points, spin-polarised): from 1.9 min (8 steps) to 3.7 min (11 steps) on 16 vCPUs, summing to 12 min.", "r²SCAN single point with band energies, 2 runs (152 atoms, 18 k-points, spin-polarised): 12 min (bands at 36 k-points) and 34 min (bands at 95 k-points) on 16 vCPUs (Intel Xeon).", "Together these used 24 vCPU-hours."]}}